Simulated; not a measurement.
{"subject": "Segregation of F as an interstitial to the coincidence interface of Al3Sc(111) with Ta-terminated WC-type TaN(0001)", "series": ["Guests as interstitials at the coincidence interface of Al3Sc(111) with Ta-terminated WC-type TaN(0001), in which the guest changes", "F as an interstitial at the interfaces of Al3Sc (L12), in which the other material or the faces that meet changes"], "method": "Plane-wave PAW r²SCAN, at a cutoff of 570 eV, with no spin–orbit coupling, zero-point energy or entropy. The periodic cell has 156 sites and one guest for every 0.87 nm² of the interface, 10.0 Å from its images. Its size is fixed, and its second interface, whose atoms are held, is 14.3 Å away across the Al3Sc. The learned potential PET-MAD proposed forms at the interface from 57 starts. r²SCAN relaxed 7 of those forms, mostly the likeliest to be lowest. The perfect crystal, in a cell of 108 sites, was searched likewise. Throughout, the perfect crystal included, the guest is an added atom. It may prefer another sort of site, which isn't compared here. A guest beside a vacancy wasn't tried, and a large one may lie lower there. Nor was it tried on the sites of the TaN or inside that, where it may lie lower. Relaxations ran to 0.015 eV/Å, looser than the program's default, on 4 k-points with a Gaussian smearing of 0.25 eV. Each energy is a single point on 27 k-points, at a smearing of 0.15 eV, with a search for lower electronic states, extrapolated to no smearing. In those the program solves a few k-points and interpolates to the rest, which isn't its default, and the search's trials take a coarser mesh. The other cells' meshes are about as dense. The other methods are such single points on r²SCAN's lowest structures, scaled to their own volume of Al3Sc: PBEsol (510 eV, lengths × 0.9961) and RPBE (510 eV, lengths × 1.0128). Neighbours are an element's atoms up to 1.25 times as far as its nearest. A Bader charge is left out where the program warned that the basins are ill-defined. A segregation energy is a form's energy less that of the guest's lowest form in the perfect crystal, so a negative one means that the interface binds it. Whether the guest would dissolve or precipitate isn't tested.", "known_errors": "In our tests on 6 cases at interfaces, twice the area moved the lowest segregation energy by 0.04 eV on average (8% of the mean size, and at most 0.11 eV), and the change in the work of separation by 0.07 eV on average (8% of the mean size, and at most 0.18 eV). Harder searches on other potentials found a form over 0.05 eV lower, in the bulk or at the interface, in none of 20 random cases, and on the faces in 4 of 20. None of those tests had a compound wire or SiO2. An added guest in a conducting compound has many forms. ", "lab_check": "Too few measurements could be compared to pass or fail our segregation energies at interfaces. Against the only one, a loosely measured enthalpy at Al's interface with Al₂O₃, r²SCAN bound the guest too weakly, by 57% of the measured size.", "clean_interface": {"method": "r²SCAN", "surface_cells_of_wire_and_partner": [1, 4], "angle_between_their_shortest_lattice_vectors_deg": 0.0, "wire_strain_percent": 0, "partner_principal_strains_percent": [-1.6, -1.6], "wire_thickness_A": 14.3, "partner_thickness_A": 11.1, "wire_atoms_in_a_full_layer": 12, "wire_atoms_added_at_the_interface": 0, "wires_outer_layers": [{"atoms": 12, "spacing_from_the_partners_first_layer_A": 2.37}], "pairs_across_the_interface": {"Al-N": {"shortest_A": 3.78}, "Al-Ta": {"shortest_A": 2.82, "within_3.49_A": {"pairs_per_nm2": 31.1, "mean_A": 2.85}}, "Sc-N": {"shortest_A": 4.02}, "Sc-Ta": {"shortest_A": 3.06, "within_4.08_A": {"pairs_per_nm2": 10.4, "mean_A": 3.06}}}, "work_of_separation_J_m2": 4.36, "work_of_parting_one_layer_within_the_wire_J_m2": 2.73, "found_by": "learned potentials' searches over translations and the number of the wire's formula units, with the lowest forms relaxed in r²SCAN. The orientation and termination were chosen, and the interface was kept sharp."}, "in_the_perfect_crystal": [{"form": "interstitial", "r²SCAN": {"nearest_site_of_the_clean_cell_A": 1.69, "guest_to_neighbours_A": {"Al": [1.94, 1.94, 1.94], "Sc": [2.19]}, "guest_Voronoi_volume_A3": 11.8, "largest_move_of_the_host_A": 0.26, "guest_Bader_charge_e": -1.12}}, {"form": "interstitial", "r²SCAN": {"nearest_site_of_the_clean_cell_A": 1.48, "guest_to_neighbours_A": {"Al": [1.82, 1.82], "Sc": [2.37, 2.37]}, "guest_Voronoi_volume_A3": 11.6, "largest_move_of_the_host_A": 0.35, "guest_Bader_charge_e": -1.1, "above_the_lowest_eV": 0.1}}], "at_the_interface": [{"form": "interstitial, 2.1 Å from the plane", "such_places_per_nm2": 10.37, "r²SCAN": {"nearest_site_of_the_clean_cell_A": 1.56, "guest_to_neighbours_A": {"Al": [1.88, 1.99, 2.0], "Sc": [2.17]}, "guest_Voronoi_volume_A3": 11.7, "largest_move_of_the_host_A": 0.33, "segregation_energy_eV": -0.29}}, {"form": "interstitial, 2.5 Å from the plane", "such_places_per_nm2": 20.74, "r²SCAN": {"nearest_site_of_the_clean_cell_A": 1.44, "guest_to_neighbours_A": {"Al": [1.83, 1.84], "Sc": [2.29, 2.42]}, "guest_Voronoi_volume_A3": 11.7, "largest_move_of_the_host_A": 0.4, "segregation_energy_eV": -0.27}}, {"form": "interstitial, 1.2 Å from the plane", "such_places_per_nm2": 3.46, "r²SCAN": {"nearest_site_of_the_clean_cell_A": 1.7, "guest_to_neighbours_A": {"Al": [1.96, 1.96, 1.96], "Ta": [2.35]}, "guest_Voronoi_volume_A3": 12.1, "largest_move_of_the_host_A": 0.26, "guest_Bader_charge_e": -1.1, "segregation_energy_eV": -0.16}}, {"form": "interstitial, 2.8 Å from the plane", "such_places_per_nm2": 10.37, "r²SCAN": {"nearest_site_of_the_clean_cell_A": 1.66, "guest_to_neighbours_A": {"Al": [1.88, 2.02, 2.03], "Sc": [2.21]}, "guest_Voronoi_volume_A3": 12.1, "largest_move_of_the_host_A": 0.25, "segregation_energy_eV": -0.14}}, {"form": "interstitial, 1.0 Å from the plane", "such_places_per_nm2": 10.37, "r²SCAN": {"nearest_site_of_the_clean_cell_A": 1.55, "guest_to_neighbours_A": {"Al": [1.89, 1.89], "Sc": [2.08], "Ta": [2.26]}, "guest_Voronoi_volume_A3": 11.8, "largest_move_of_the_host_A": 0.35, "segregation_energy_eV": -0.12}}, {"form": "interstitial, 3.4 Å from the plane", "such_places_per_nm2": 10.37, "r²SCAN": {"nearest_site_of_the_clean_cell_A": 1.51, "guest_to_neighbours_A": {"Al": [1.84, 1.84], "Sc": [2.25, 2.35]}, "guest_Voronoi_volume_A3": 11.6, "largest_move_of_the_host_A": 0.35, "guest_Bader_charge_e": -1.09, "segregation_energy_eV": -0.08}}], "lowest_form": {"segregation_energy_eV": {"r²SCAN": -0.29, "PBEsol": -0.24, "RPBE": -0.25}, "agreement": "The methods agree on the sign. In r²SCAN, PBEsol and RPBE the interface binds the guest. They span 0.05 eV, or 17% of the largest."}, "cohesion": {"method": "The cell is parted between its two materials by 13 Å of vacuum, with a dipole correction, and relaxed. The change in the work of separation is the guest's energy on the faces less that in its lowest form at the interface (Rice and Wang's measure), so a positive one strengthens it and a negative one embrittles it. This is ideal brittle parting, with no plasticity, and it matters only as far as the guest gathers there. r²SCAN relaxed 5 of the potential's forms on the faces. The two materials stay joined at the cell's second interface.", "lab_check": "This sort missed its lab check, of the sign of a guest's effect on adhesion. With the guest in the lowest form that counted on either face, r²SCAN (in some cases r²SCAN+rVV10) had the right sign in 12 of 13 cases where it lowers a measured adhesion, and in 6 of 11 where it raises one (3 of 11 before we found values on oxides' faces unsound, and stopped counting them). With the guest kept on the wire's face those were 9 of 13 and 9 of 11. Most of the measurements are loose, and a bare face can be far more reactive than a real one.", "doubts": ["Some of these results are doubtful; see the notes after them."], "with_the_guest_on_the_face_of_the_wire": {"form": "added, 1.3 Å beyond the outermost plane of the face of Al3Sc", "r²SCAN": {"guest_to_neighbours_A": {"Al": [1.81], "Sc": [2.12]}, "largest_move_of_the_host_A": 0.27, "guest_Bader_charge_e": -0.92, "change_in_work_function_eV": -0.01, "segregation_energy_eV": -2.56}, "change_in_work_of_separation_eV_per_guest": {"r²SCAN": -2.27, "PBEsol": -2.23, "RPBE": -2.24}, "at_this_coverage": {"r²SCAN": {"J_m2": -0.42, "percent_of_the_clean_work": -9.6}}, "agreement": "The methods agree on the sign. In r²SCAN, PBEsol and RPBE it lowers the work of this parting, which isn't the easiest. They span 0.04 eV, or 2% of the largest."}, "with_the_guest_on_the_face_of_the_other_material": {"form": "added, 1.4 Å beyond the outermost plane of the face of TaN", "r²SCAN": {"guest_to_neighbours_A": {"Ta": [2.19, 2.19, 2.19], "N": [2.82]}, "largest_move_of_the_host_A": 0.04, "guest_Bader_charge_e": -0.77, "change_in_work_function_eV": -0.13, "segregation_energy_eV": -3.06}, "change_in_work_of_separation_eV_per_guest": {"r²SCAN": -2.77, "PBEsol": -2.62, "RPBE": -2.55}, "at_this_coverage": {"r²SCAN": {"J_m2": -0.51, "percent_of_the_clean_work": -11.7}}, "agreement": "The methods agree on the sign. In r²SCAN, PBEsol and RPBE it lowers the work of separation of the interface. They span 0.22 eV, or 8% of the largest."}, "notes_on_the_results": {"doubts": ["In r²SCAN, on the faces, the cell without the guest is magnetic, which may be an artefact.", "The clean Al3Sc parts more easily within itself, so this isn't where the joint would break, and its own atoms may also gain by staying on the other face."]}}, "structure": {"about": "The lowest form at the interface, relaxed in r²SCAN, in Å, from the guest outwards. The interface is normal to z.", "cell": [[8.669, 5.005, 0.0], [-8.669, 5.005, 0.0], [-2.89, 1.668, 25.415]], "atoms": "F 0.00 0.00 0.00; Al -0.01 -0.41 -1.83; Al 1.60 0.54 1.06; Al -1.60 0.54 1.06; Sc 0.00 -2.03 0.77; Al -1.44 2.20 -1.57; Al 1.43 2.20 -1.58; Al 0.00 3.07 0.98; Sc 2.94 -0.29 -1.57; Sc -2.95 -0.29 -1.56; Al 1.46 -2.79 -1.56; Al -1.47 -2.79 -1.56; Ta -0.01 1.41 3.24; Al 2.89 -1.90 0.96; Al -2.90 -1.90 0.96; Ta 1.44 -1.11 3.31; Ta -1.45 -1.11 3.31; Sc 0.00 1.38 -3.94; Sc 2.88 3.04 0.73; Sc -2.88 3.04 0.73; Al 1.49 -1.12 -3.98; Al -1.50 -1.12 -3.98; Al 4.33 0.54 0.96; Al -4.34 0.54 0.96; Ta 2.90 1.40 3.33; Ta -2.91 1.40 3.33; Ta -0.01 -3.62 3.31; Sc 0.00 4.71 -1.52; N 1.44 0.56 4.76; N -1.45 0.56 4.76; Al 2.89 1.39 -3.93; Al -2.90 1.39 -3.93; Al 4.35 2.21 -1.56; Al -4.36 2.21 -1.56; N -0.01 -1.94 4.78; Ta 1.44 3.89 3.32; Ta -1.45 3.89 3.32; Al -0.01 -3.62 -3.91; Ta 4.33 -1.11 3.31; Ta -4.34 -1.11 3.31; N -0.01 3.06 4.76; Al 1.43 3.88 -3.92; N 2.89 -1.95 4.76; N -2.90 -1.95 4.76; Al 4.34 -1.13 -3.93; Al -4.35 -1.13 -3.93; Al 5.79 -0.29 -1.56; Al -5.79 -0.29 -1.56; Sc 2.89 -3.63 -3.92; Ta -0.01 1.39 6.19; N 2.89 3.06 4.78; N -2.90 3.06 4.78; Ta 1.44 -1.11 6.20; Ta -1.45 -1.11 6.20; N 4.34 0.56 4.76; N -4.35 0.56 4.76; Al 1.45 0.54 -6.29; Al -1.46 0.54 -6.29; Sc -0.01 -1.96 -6.31; Ta 5.78 1.40 3.22; Ta -5.79 1.40 3.22; Ta 2.88 1.39 6.20; Ta -2.90 1.39 6.20; Al -0.01 3.06 -6.28; Sc 5.77 1.38 -3.92; Ta -0.01 -3.61 6.20; Al 2.89 -1.96 -6.29; Al -2.90 -1.96 -6.29; Al 7.26 0.50 0.98; Al -7.27 0.50 0.98; Ta 1.44 3.90 6.20; Ta -1.45 3.90 6.20; Sc 2.88 3.05 -6.30; Al 4.32 0.54 -6.28; Ta 4.33 -1.11 6.20; Al -4.33 0.54 -6.28; Ta -4.34 -1.11 6.20; N 1.44 0.56 7.65; N -1.45 0.56 7.65; Al 1.43 -4.46 -6.27; N -0.01 -1.94 7.65; N -0.01 3.06 7.65; Al 7.23 -1.12 -3.92; N 2.88 -1.95 7.65; N -2.89 -1.95 7.65; Ta 5.77 1.39 6.19; Ta -5.79 1.39 6.19; Al -0.01 -0.31 -8.64; N 7.21 0.56 4.76; N -7.22 0.56 4.76; N 2.88 3.06 7.65; N -2.90 3.06 7.65; Sc 5.78 -1.96 -6.30; N 4.33 0.56 7.65; N -4.34 0.56 7.65; Al 1.46 2.23 -8.64; Al -1.47 2.23 -8.64; Sc 2.89 -0.28 -8.67; Sc -2.90 -0.28 -8.67; Al 1.42 -2.77 -8.64; Al -1.43 -2.78 -8.64; Ta -0.01 1.39 9.10; Ta 1.44 -1.11 9.10; Ta -1.45 -1.11 9.10; Al 7.23 0.54 -6.27; Ta 2.88 1.39 9.10; Ta -2.90 1.39 9.10; Ta -0.01 -3.61 9.10; Al 4.31 2.23 -8.64; Ta 1.44 3.89 9.10; Ta -1.45 3.89 9.10; Al 4.35 -2.77 -8.64; Ta 4.33 -1.11 9.10; Ta -4.34 -1.11 9.10; Al 5.77 -0.31 -8.64; Al -5.79 -0.31 -8.64; N 7.22 0.56 7.65; N -7.23 0.56 7.65; N 1.43 0.56 10.53; N -1.44 0.56 10.53; N -0.01 -1.95 10.53; Ta 5.77 1.39 9.10; Ta -5.78 1.39 9.10; N -0.01 3.05 10.53; Sc -0.01 1.39 -10.91; N 2.88 -1.95 10.53; N -2.90 -1.95 10.53; Al 1.38 -1.15 -11.10; Al -1.39 -1.15 -11.10; N 2.88 3.06 10.53; N -2.90 3.06 10.53; N 4.34 0.56 10.53; N -4.35 0.56 10.53; Al 2.88 1.46 -11.10; Al -2.90 1.46 -11.10; Al -0.01 -3.55 -11.10; Al 1.50 3.86 -11.10; Sc 2.88 -3.62 -10.91; Al 4.39 -1.15 -11.10; Al -4.40 -1.15 -11.10; Ta -0.01 1.39 12.04; Ta 1.44 -1.11 11.99; Ta -1.45 -1.11 11.99; Sc 8.66 -0.28 -8.67; Ta 2.88 1.39 11.99; Ta -2.90 1.39 11.99; Sc 5.77 1.39 -10.91; Ta 1.44 3.89 11.99; Ta -1.45 3.89 11.99; N 7.21 0.56 10.53; N -7.22 0.56 10.53; Ta -4.34 -1.11 11.99; Al 7.16 -1.15 -11.10; Ta -4.34 3.89 11.99; Ta 5.77 1.39 12.04; Ta -5.79 1.39 12.04; Ta -8.67 1.39 11.99"}, "run_times": ["relaxations with the learned potential PET-MAD, which propose the guest's sites, 3 runs (108 to 156 atoms): 115 to 259 s each on 16 vCPUs (AMD EPYC).", "r²SCAN relaxation, 13 runs (108 to 157 atoms): 80 to 764 s each on 8 vCPUs (AMD EPYC, Intel Xeon).", "r²SCAN single point, with a search for lower electronic states, in the DFT code, 3 runs (108 to 109 atoms): 279 to 431 s each on 8 vCPUs (AMD EPYC).", "PBEsol stresses of the perfect crystal, for its lattice, in the DFT code (4 atoms): 5 s on 16 vCPUs (AMD EPYC).", "PBEsol single point, with a search for lower electronic states, in the DFT code, 2 runs (108 to 109 atoms): 109 to 113 s each on 8 vCPUs (AMD EPYC).", "RPBE stresses of the perfect crystal, for its lattice, in the DFT code (4 atoms): 5 s on 16 vCPUs (AMD EPYC).", "RPBE single point, with a search for lower electronic states, in the DFT code, 2 runs (108 to 109 atoms): 134 to 137 s each on 8 vCPUs (AMD EPYC).", "r²SCAN single point, with a search for lower electronic states, in the DFT code (156 atoms): 904 s on 16 vCPUs (AMD EPYC).", "r²SCAN single point, with a search for lower electronic states, in the DFT code, 7 runs (156 to 157 atoms): 51 to 315 s each on one H200.", "PBEsol single point, with a search for lower electronic states, in the DFT code, 2 runs (156 to 157 atoms): 24 to 25 s each on one H200.", "RPBE single point, with a search for lower electronic states, in the DFT code, 2 runs (156 to 157 atoms): 23 to 25 s each on one H200.", "r²SCAN relaxation, in which at least one calculation stopped for want of memory, 7 runs: 166 to 411 s each on 8 vCPUs (AMD EPYC, Intel Xeon).", "r²SCAN relaxation, 5 runs (156 to 157 atoms): 14 to 30 s each on one H200.", "r²SCAN relaxation, 2 runs (156 to 157 atoms): 421 to 921 s each on 16 vCPUs (AMD EPYC, Intel Xeon).", "r²SCAN single point, with a search for lower electronic states, in the DFT code, 3 runs (157 atoms): 265 to 290 s each on one H100.", "PBEsol single point, with a search for lower electronic states, in the DFT code, 4 runs (156 to 157 atoms): 41 to 48 s each on one H100.", "RPBE single point, with a search for lower electronic states, in the DFT code, 4 runs (156 to 157 atoms): 43 to 63 s each on one H100."]}